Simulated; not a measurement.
{"formula": "BaZrAs", "space_group": "P4/nmm", "property": "plasma frequency and Fermi velocity", "method": {"name": "r²SCAN+rVV10", "program": "The DFT code and BoltzTraP2 26.3.1", "known_error": "In our tests on 28 metals, its plasma frequencies missed the measured ones by 13% in the median and were mostly too high, most of all in the magnets Fe and FeSn, at 1.7 and 2.6 times the measured."}, "notes": ["BoltzTraP2 interpolated the bands from 1072 irreducible k-points. The sums over the Fermi surface are at 300 K, without spin–orbit coupling, averaged over magnetic domains. The plasma frequency is Drude's, unscreened. All electrons are taken to have one mean free path λ, which isn't calculated. Correlations that make electrons heavier are left out.", "These are the figures of the magnetic order that is given, and can change much with that order."], "caution": "The crystal's structure or ground state is in some doubt; see the notes after the results.", "values": {"plasma_frequency_eV": 1.8, "rms_fermi_velocity_1e5_m_per_s": 3.11, "resistivity_times_mean_free_path_1e-16_ohm_m2": 51.5, "lowest_plasma_frequency_eV": 1.76, "highest_plasma_frequency_eV": 1.82, "resistivity_times_mean_free_path_along_best_axis_1e-16_ohm_m2": 47.8, "resistivity_times_mean_free_path_along_worst_axis_1e-16_ohm_m2": 53.6}, "structure": {"origin_choice": 2, "cell": {"a": 4.274, "c": 10.691}, "sites": [["Ba", "2c", 0.25, 0.25, 0.3059], ["Zr", "2a", 0.75, 0.25, 0], ["As", "2c", 0.25, 0.25, 0.8284]], "relaxed_in": "r²SCAN+rVV10", "starting_structure": "a calculated one from the Alexandria database"}, "ground_state": {"method": "r²SCAN+rVV10", "program": "dft", "energy_above_hull_meV_per_atom": 117, "magnetic_order": "antiferromagnetic", "kind_of_order_is_decided_in_this_method": false}, "notes_on_the_results": {"notes": ["The plasma frequency is 1.82 eV in the ab plane and 1.76 along c, with a root mean square of 1.80. On their own k-mesh, these sums have 0.42 states per eV and atom at the Fermi level.", "The resistivity times λ is 53.6 × 10⁻¹⁶ Ω m² in the ab plane and 47.8 along c, with a harmonic mean of 51.5.", "The remaining notes are on the crystal's structure and ground state.", "The magnetic order is undecided, since the lowest states are too close to rank with confidence. DFT often gives a metal weak moments that the real one lacks, so this one's may not be real."]}, "run_times": {"this_property": ["r²SCAN+rVV10 single point with band energies, 8 runs (12 atoms, 216 k-points, spin-polarised): from 54 s (bands at 154 k-points) to 2.1 min (bands at 320 k-points) on 16 vCPUs, summing to 10 min.", "BoltzTraP2, band interpolation and Boltzmann transport, 4 runs (12 atoms, 14 bands): from 4 s (59 irreducible k-points) to 7 s (1,072 irreducible k-points) on 4 vCPUs (Intel Xeon), summing to 20 s.", "Together these used 2.8 vCPU-hours."]}}